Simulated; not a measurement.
{"formula": "EuOF", "space_group": "P4/nmm", "property": "relaxed structure and formation energy", "method": {"name": "r²SCAN", "program": "dft", "known_error": "On oxides and halides in our tests, it missed measured formation enthalpies by 0.07 eV per atom and volumes by 1% on average. Its competing phases and elements may have used any of our builds. Put on one zero, their energies agreed within 0.13 meV per atom in nine of ten, but about one magnetic run in fifty ended in another state."}, "notes": ["A learned potential took the relaxation's first steps, and DFT finished it. No distortion of lower symmetry was looked for, except any that an order of spins or orbitals brings, so the crystal may be unstable against one.", "The hull is built from a list of measured and predicted phases of these elements, in the same method. Most of those were relaxed by a learned potential and then loosely by DFT, which in a few left the potential's cell as it was.", "The formation energy is relative to distorted bcc Eu (antiferromagnetic in r²SCAN), O₂ molecules and F₂ molecules.", "r²SCAN puts Eu's filled 4f levels too high, which narrows the gap of a compound of divalent Eu or closes it, and its volume can be 5% too small. It also binds trivalent Eu too weakly, by about 0.6 eV for each Eu atom beyond its usual error, in our test against measurement.", "Beside the open 4f shell of trivalent Ce, Eu or Yb, the gap in r²SCAN usually opens at the 4f levels, and was 4 to 8 times too narrow in our tests on five oxides.", "r²SCAN can choose the wrong magnetic order, or give one to a crystal that really has none."], "caution": "Some of these results are doubtful; see the notes after them.", "values": {"formation_energy_eV_per_atom": -3.624, "energy_above_hull_meV_per_atom": 0, "cohesive_energy_eV_per_atom": 5.59, "band_gap_eV": 0.08, "gap_is_direct": false, "least_direct_gap_eV": 0.11, "density_g_per_cm3": 7.28, "volume_Å3_per_atom": 14.21, "magnetic_order": "ferromagnetic", "kind_of_order_is_decided_in_this_method": false, "net_moment_μB_per_formula_unit": 6.0, "dimensions_of_bonding": 3, "is_polar": false, "nearest_neighbours_Å": {"Eu–O": 2.3, "Eu–F": 2.51}, "neighbours": {"Eu": "4 O at 2.30 Å and 4 F at 2.51 Å [EuO₄F₄ cube]", "O": "4 Eu at 2.30 Å", "F": "4 Eu at 2.51 Å"}, "shortest_distances_of_other_pairs_Å": {"Eu–Eu": 3.68}, "lowest_mixture_of_other_formulas": [{"formula": "Eu5O4F7", "space_group": "C2", "share_of_atoms": 0.762, "formation_energy_eV_per_atom": -3.709, "structure_is_by_analogy": true}, {"formula": "Eu2O3", "space_group": "Ia-3", "share_of_atoms": 0.238, "formation_energy_eV_per_atom": -3.137}], "energy_above_that_mixture_meV_per_atom": -51}, "measured": ["Measured on EuOF (phase not stated): density 7.37 g/cm³."], "structure": {"origin_choice": 2, "cell": {"a": 3.903, "c": 5.598}, "sites": [["Eu", "2c", 0.25, 0.25, 0.2171], ["O", "2a", 0.75, 0.25, 0], ["F", "2b", 0.75, 0.25, 0.5]], "relaxed_in": "r²SCAN", "before_relaxation": {"source": "a calculated one from the Alexandria database", "space_group": "P4/nmm", "origin_choice": 2, "cell": {"a": 3.948, "c": 5.701}, "sites": [["Eu", "2c", 0.25, 0.25, 0.2213], ["O", "2a", 0.75, 0.25, 0], ["F", "2b", 0.75, 0.25, 0.5]]}}, "notes_on_the_results": {"notes": ["Another state ties with parallel spins, which are shown by convention.", "Through its 4 O and 4 F, Eu shares edges with 12 Eu.", "Another structure of this formula, one from the Materials Project in space group R-3m, lies 2 meV per atom below the crystal, which counts as a tie, and has nearly the same volume.", "The relaxed crystal is itself among the listed phases, one built by analogy with a form of CeOF.", "Its Eu has a moment of about 6 μB, which marks it as trivalent, or nearly so. The real trivalent ion has no moment in its ground state, since its orbital moment, which is left out here, cancels its spin. r²SCAN also puts its one empty majority-spin 4f level at or just above the Fermi level, which closes any real gap or makes it far too narrow.", "The magnetic order is undecided, since the lowest states are too close to rank with confidence.", "The band gap is indirect, from Z to Γ. Both edges of the gap belong to the majority spin. The least direct gap within one spin lies at a point near k = (0, 0, 0.25). Here k is in the reciprocal axes of the conventional cell."]}, "run_times": {"relaxation_and_ground_state": ["The learned potential PET-OMat, first guess at the structure, which DFT may not use (6 atoms): 11 s on 4 vCPUs (AMD EPYC).", "r²SCAN single point, 11 runs (spin-polarised): from 8 s (6 atoms, 216 k-points, light settings) to 23 s (12 atoms, 128 k-points, light settings) on 4 vCPUs (Intel Xeon), summing to 3.0 min.", "r²SCAN single point (12 atoms, 486 k-points, spin-polarised): 14 s on 16 vCPUs (Intel Xeon).", "r²SCAN relaxation (6 atoms, 490 k-points, spin-polarised, 6 steps): 11 s on 16 vCPUs (Intel Xeon).", "r²SCAN single point with band energies (6 atoms, 972 k-points, bands at 225 k-points, spin-polarised): 8 s on 16 vCPUs (Intel Xeon).", "r²SCAN single point with band energies (6 atoms, 972 k-points, bands at 11 k-points, spin-polarised): 22 s on 4 vCPUs (Intel Xeon).", "Together these used 23 vCPU-minutes."]}}